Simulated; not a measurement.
{"material": "amorphous Sb₂₉Ge₂₆Te₂₄Se₂₁", "nominal_atomic_percent": {"Ge": 26.0, "Sb": 29.0, "Se": 21.0, "Te": 24.0}, "how_its_cells_were_made": "A learned potential (a NEP) cooled 6 melts of about 100 atoms (starting temperature 1200 K) at 0.7 K/ps, under 0.3 GPa, and another, PET-MAD, annealed them. VASP, in r²SCAN+rVV10 without spin, then relaxed each glass's atoms and volume at 0 K. The melts were cooled under a load, which was chosen to bring six trial glasses near their measured densities. So fast a quench leaves more disorder than a real glass has, and the composition may really crystallise or unmix.", "cells": 6, "density": {"method": "The volume that VASP's r²SCAN+rVV10 gave after the learned potential's quench.", "known_error": "It was about 4% under the measured density in 32 chalcogenide glasses and films.", "g_per_cm3": 5.48}, "thermal_conductivity": {"method": "Calculated by the harmonic theory of Allen and Feldman, in r²SCAN+rVV10 without spin, by our plane-wave PAW DFT code. That relaxed each cell's atoms again at its volume, to 0.003 eV/Å, and found its force constants by perturbation theory, at 300 eV and Γ. They were interpolated to 4×4×4 wavevectors, with the long-ranged forces of the Born charges. Those forces are left out in cells 2, 3, 5 and 6, where the filled and empty levels at that k-point, which may be a defect's, lie within 0.5 eV, and the levels there are smeared by 0.05 eV. A mode's diffusivity sums its couplings to the others by the heat flux, and we gave that sum's delta function a Gaussian's standard deviation of 0.31 to 0.35 meV, which is four spacings of the lower half of the modes. The modes have Bose–Einstein statistics, and the structure is frozen at every temperature. Anharmonicity, the long free paths of sound waves, any electrons' heat and a film's interfaces are left out.", "known_error": "It usually reads low, and it failed its check on changes. For about 35 chalcogenide glasses and films at room temperature, it gave a median of about 0.75 of the measured value, and 0.6 to 1.15 for eight in ten. Most bulk selenides read about 0.7, as did Ge₂Sb₂Te₅, the best-measured film, while one laboratory's films and two Te-rich glasses mostly read high. It followed the changes among bulk Ge–Ga–Se glasses, but among like tellurides it did worse than assuming none. Other temperatures are unchecked, and many such glasses soften or crystallise below 600 K.", "numerical_tests": "In tests on about ten chalcogenide cells, another k-point moved the value at 300 K by up to 4%, and the recommended 500 eV by about 1% at most. Leaving out the Born charges' forces lowered it by 2 to 6%. VASP's force constants, with our own sum, gave 7% more in one cell. Twice the atoms moved GeSe₂'s by −1 ± 3%.", "cautions": ["Some of these results are doubtful; see the notes after them."], "at_300_k_w_per_m_k": 0.163, "its_standard_error_over_the_cells": 0.002, "by_cell_at_300_k_w_per_m_k": {"1": 0.162, "2": 0.169, "3": 0.165, "4": 0.168, "5": 0.16, "6": 0.156}, "thermal_diffusivity_at_300_k_mm2_per_s": 0.125, "by_temperature_w_per_m_k": {"100 K": 0.152, "150 K": 0.159, "200 K": 0.161, "250 K": 0.163, "300 K": 0.163, "400 K": 0.164, "500 K": 0.164, "600 K": 0.165}, "notes_on_the_results": {"cautions": ["In cell 3, some interpolated modes away from Γ are imaginary, and are left out.", "In cell 3, halving or doubling the Gaussian changes the value at 300 K by 11%.", "In cell 3, halving or doubling the Gaussian changes the value at 100 K by 12%."]}}, "minimum_thermal_conductivity": {"method": "Cahill and Pohl's formula, for comparison, with the speeds of sound from Voigt's averages of VASP's r²SCAN+rVV10 elastic constants. For those a learned potential proposed how the ions follow a strain.", "known_error": "It reads high. For about 35 chalcogenides, the value at 300 K was a median 1.3 times the measured one, and 1.1 to 2.1 for eight in ten. Such cells' Young's moduli average about 14% under the measured ones, so the speeds are probably a little low.", "longitudinal_and_transverse_speeds_km_per_s": [2.51, 1.38], "at_300_k_w_per_m_k": 0.29, "at_high_temperature_w_per_m_k": 0.3}, "thermodynamics": {"method": "Our harmonic sums over the same r²SCAN+rVV10 modes of our DFT code, at constant volume.", "known_error": "They weren't checked against measurements. They leave out anharmonicity, expansion, the glass transition and the configurational entropy.", "heat_capacity_j_per_g_k": {"100 K": 0.19, "150 K": 0.217, "200 K": 0.228, "250 K": 0.234, "300 K": 0.238, "400 K": 0.241, "500 K": 0.243, "600 K": 0.244}, "vibrational_entropy_at_300_k_j_per_k_and_mole_of_atoms": 45.1, "zero_point_energy_mev_per_atom": 21.6}, "vibrations": {"method": "Our sums over the same harmonic r²SCAN+rVV10 modes and Allen–Feldman diffusivities of our DFT code, with the cells pooled. A participation ratio is 1 where all atoms share a mode's energy equally.", "known_error": "They weren't checked against measurements. In four cells of various glasses, VASP's wavenumbers agreed within about 5 cm⁻¹ (root mean square). So small a cell describes the lowest band poorly, and overstates a localised mode's participation ratio.", "columns": ["per cent of the modes", "their mean diffusivity in mm²/s", "per cent of the conductivity at 300 K", "their mean participation ratio at Γ", "per cent of the infrared intensity at Γ, by the Born charges of cells 1 and 4"], "by_wavenumber_per_cm": {"0 to 20": [2.3, 0.59, 11.4, 0.34, 0.9], "20 to 40": [9.7, 0.305, 24.3, 0.46, 4.4], "40 to 60": [13.8, 0.219, 24.8, 0.47, 6.0], "60 to 80": [14.0, 0.161, 18.4, 0.46, 8.0], "80 to 100": [10.4, 0.106, 9.0, 0.38, 8.7], "100 to 120": [6.0, 0.057, 2.7, 0.24, 11.0], "120 to 140": [6.8, 0.049, 2.7, 0.22, 11.0], "140 to 160": [9.5, 0.042, 3.2, 0.21, 11.8], "160 to 180": [7.7, 0.031, 1.9, 0.16, 9.7], "180 to 200": [5.1, 0.019, 0.7, 0.11, 8.2], "200 to 220": [5.4, 0.014, 0.6, 0.08, 7.1], "220 to 240": [3.2, 0.008, 0.2, 0.06, 4.1], "240 to 260": [2.8, 0.006, 0.1, 0.06, 6.2], "260 to 280": [2.7, 0.004, 0.1, 0.04, 2.3], "280 to 300": [0.5, 0.001, 0.0, 0.03, 0.5], "300 to 320": [0.1, 0.0, 0.0, 0.02, 0.0]}}, "run_times": ["r²SCAN+rVV10 relaxation, perturbation theory with a field and Allen–Feldman sums in our DFT code, 2 runs (96 to 104 atoms): 891 to 1,197 s each on 16 vCPUs (AMD EPYC).", "r²SCAN+rVV10 relaxation, perturbation theory and Allen–Feldman sums in our DFT code, 4 runs (96 to 104 atoms): 771 to 2,773 s each on 16 vCPUs (AMD EPYC)."]}